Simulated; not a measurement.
{"case": "In in place of Si at the interface of C54-TiSi₂(311) on Si(111)", "method": "The results below are calculated by density functional theory, and not measured. Each follows the name of its functional. The learned potential PET-MAD relaxed 306 starting structures. From its lowest and displacements of the best, r²SCAN in our DFT code (PAW, 500 eV, Gaussian smearing of 0.1 eV) relaxed 25 to 0.02 eV/Å on a shifted 3×2 k-mesh, and gave the listed sites' values on 6×4. The slab has a dipole correction. Its two ends are held, at the distance that PET-MAD's relaxation or else the clean cell gave, unless r²SCAN's stress across it was over 0.3 GPa and so reset that. HSE06, also in our DFT code, ran on the whole cell at r²SCAN's structures. Its value is its difference from r²SCAN on 4×3, added to r²SCAN's. Taking that on 3×2 instead moves the energies and shifts that are given by up to 0.02 eV. For 5 of HSE06's sites our DFT code warned that a state with a gap or unpaired electrons might lie lower, which wasn't pursued. Band edges are the bulk crystal's in the same functional, placed in the cell by the potential at its atoms. For the lower density, only each region's lowest site, and any undistorted rival of a distorted one, were relaxed again by r²SCAN in a wider cell, with spin where they had it and values on 2×3. The meshes leave a change of under about 0.03 eV between the densities unresolved. A site has spin only where a moment is given. Nothing has spin–orbit coupling.", "check_against_measurements": "This method failed its check against measurements: r²SCAN missed 14 segregation and partition energies at silicides and germanides by 0.46 eV (root mean square), against 0.28 eV for guessing zero, though nearly all of those rest on one study each and about half weren't at equilibrium. Its shifts at the lowest site missed 22 measured changes in the effective barrier, mostly at unknown densities of dopant, by 0.26 eV, against 0.29 eV for guessing no change, and had the right sign for only 11 of the 15 that were 0.1 eV or more. No measurement tested the segregation energy from the semiconductor's interior, which site is lowest, the barriers themselves, or any value in HSE06 or at the lower density.", "numerical_checks": "In 24 cases at contacts, r²SCAN single points in VASP came within 0.08 eV of our DFT code's for one segregation energy each and any shift, and a finer k-mesh moved those by up to 0.04 eV. A longer search found no lower site for that energy but for a form of Se in Si that only a dense sheet can take. A slab thinner by a fifth moved four dopants' energies at one contact by up to 0.07 eV from the semiconductor's interior and 0.13 eV from the metal's.", "limits": "This is one ordered interface at 0 K, with one dopant atom in each cell. It has no steps, dislocations, vacancies, clusters or second phases, which can dominate a real sample, and nothing tests whether so much of the dopant would dissolve.", "interface": "Calculated figures here are r²SCAN's, unless another method is named. C54-TiSi₂ (space group Fddd, with a = 8.23, b = 4.78 and c = 8.52 Å before straining) is laid with its (311) face on Si(111), and its [−1 2 1] direction along the semiconductor's [1 0 −1]. The semiconductor has r²SCAN's own lattice, and the contact is strained to fit it, by +1.2% along that direction and +4.1% across it, with a shear strain of 0.7%. That leaves it under a mean tension of 6.1 GPa, which a relaxed film lacks. That stress lowers a dopant's energy inside the contact by about 0.19 eV for each 5 Å³ that it adds, and does the opposite for one that shrinks the crystal. This orientation was picked because it fits a small cell, and needn't be the one in which a real film grows. The Si ends in a plane of 6 Si. The next plane has 8 Si and 4 Ti, and the one over it 8 Si and 4 Ti. The bonds from the semiconductor to the contact, up to 1.2 times the sum of the covalent radii, are 10 Si–Ti of 2.58 to 3.19 Å and 5 Si–Si of 2.35 to 2.54 Å. The slab has 29 Å of the semiconductor under 14 Å of the contact. The contact's far face is held on the strained crystal's sites, and is bare. Hydrogen closes every bond of the semiconductor's far face. The learned potential PET-MAD searched over where each crystal ends and how the two lie, with single atoms of Ti and Si added or removed, and r²SCAN relaxed 10 of its lowest structures. The lowest of those was taken. Short anneals with that potential then found no lower arrangement of the same atoms. The search may have missed a lower structure, and kept only abrupt ones, so any mixing or further reaction of the two crystals is left out. The structure wasn't compared with a measured one.", "definitions": "The segregation energy is that of the cell with In on the lowest site found at the interface, less that with it on the lowest found in one side's interior, both in place of Si. It is negative where the dopant prefers the interface, which reaches from about 4.6 Å under the boundary to 4.5 Å over it. The boundary is the height at which Si, below, meets C54-TiSi₂. The energies in sites count from that lowest site at the interface. Every cell is neutral and has one dopant, so in an interior too the dopants form a sheet. Its carriers can pass to the other side, 1 to 2 nm away, so that reference isn't a bulk crystal's at a set Fermi level. The shift is the doped cell's barrier for electrons less the clean cell's, from the electrostatic potential at the deep atoms of each side, so that it includes any band bending in the first 1 to 2 nm. The barrier for holes changes by as much the other way. A barrier lies between the Fermi level and a band edge of bulk Si, and is negative where the Fermi level is in that band. In was also tried in place of Ti or as an interstitial, with DFT only where the potential put that near the lowest. Sites that replace different atoms are compared at the chemical potentials that the crystals Si and TiSi₂ set.", "warnings": ["In r²SCAN the fit leaves C54-TiSi₂ under a mean tension of 6.1 GPa, which can move a misfitting dopant's energy there by tenths of an eV from a relaxed film's.", "Some of these results are doubtful; see the notes after them."], "dopant_density_in_1e14_per_cm2": 1.3, "segregation_energy_eV": {"from the interior of Si": {"r2SCAN": -1.37, "HSE06": -1.48}, "from the interior of C54-TiSi₂": {"r2SCAN": -1.18, "HSE06": -1.19}}, "electron_barrier_shift_eV": {"r2SCAN": 0.06, "HSE06": 0.08}, "lowest_site_at_the_interface": {"relaxed_in": "r2SCAN", "place": "the first atomic layer of Si", "sort": "in place of Si", "height_over_the_boundary_A": -0.8, "neighbours": "6 Si at 2.55 to 2.98 Å and 2 Ti at 3.09 to 3.16 Å", "replaces_atom": 110}, "partition_energy_eV": {"inside C54-TiSi₂ less inside Si": {"r2SCAN": -0.19, "HSE06": -0.29}}, "barriers_eV": {"r2SCAN": {"clean": {"for electrons": 0.29, "for holes": 0.49}, "doped": {"for electrons": 0.35, "for holes": 0.43}}, "HSE06": {"clean": {"for electrons": 0.42, "for holes": 0.73}, "doped": {"for electrons": 0.5, "for holes": 0.65}}}, "at_a_lower_density_in_r2SCAN": {"dopant_density_in_1e14_per_cm2": 0.43, "segregation_energy_eV": {"from the interior of Si": -1.39, "from the interior of C54-TiSi₂": -1.23}, "electron_barrier_shift_eV": 0.02, "neighbours_at_the_interface": "6 Si at 2.56 to 3.00 Å and 2 Ti at 3.10 to 3.18 Å"}, "sites": [{"relaxed_in": "r2SCAN", "place": "the interior of Si", "sort": "in place of Si", "height_over_the_boundary_A": -14.5, "neighbours": "4 Si at 2.51 to 2.56 Å", "replaces_atom": 61, "counts_as_the_interface": false, "energy_eV": {"r2SCAN": 1.37, "HSE06": 1.48}, "raises_the_upper_ends_levels_against_the_lowers_by_eV": {"r2SCAN": -0.5}}, {"relaxed_in": "r2SCAN", "place": "the sixth atomic layer of Si", "sort": "in place of Si", "height_over_the_boundary_A": -8.2, "neighbours": "4 Si at 2.52 to 2.54 Å", "replaces_atom": 65, "counts_as_the_interface": false, "energy_eV": {"r2SCAN": 1.25}, "raises_the_upper_ends_levels_against_the_lowers_by_eV": {"r2SCAN": -0.45}}, {"relaxed_in": "r2SCAN", "place": "the third atomic layer of Si", "sort": "in place of Si", "height_over_the_boundary_A": -4.2, "neighbours": "4 Si at 2.50 to 2.56 Å", "replaces_atom": 120, "counts_as_the_interface": true, "energy_eV": {"r2SCAN": 0.76, "HSE06": 0.77}, "electron_barrier_shift_eV": {"r2SCAN": 0.33, "HSE06": 0.48}}, {"relaxed_in": "r2SCAN", "place": "the second atomic layer of Si", "sort": "in place of Si", "height_over_the_boundary_A": -2.0, "neighbours": "4 Si at 2.52 to 2.69 Å and 1 Ti at 2.82 Å", "replaces_atom": 121, "counts_as_the_interface": true, "energy_eV": {"r2SCAN": 0.0, "HSE06": -0.04}, "electron_barrier_shift_eV": {"r2SCAN": 0.13, "HSE06": 0.15}}, {"relaxed_in": "r2SCAN", "place": "the second atomic layer of Si", "sort": "in place of Si", "height_over_the_boundary_A": -1.8, "neighbours": "4 Si at 2.58 to 2.72 Å and 1 Ti at 3.05 Å", "replaces_atom": 117, "counts_as_the_interface": true, "energy_eV": {"r2SCAN": 0.07}, "electron_barrier_shift_eV": {"r2SCAN": 0.04}}, {"relaxed_in": "r2SCAN", "place": "the second atomic layer of Si", "sort": "in place of Si", "height_over_the_boundary_A": -1.6, "neighbours": "5 Si at 2.56 to 2.88 Å and 1 Ti at 3.19 Å", "replaces_atom": 105, "moved_off_that_site_A": 0.5, "an_atom_beside_it_bonds_to_one_beside_its_copy_in_the_next_cell": true, "largest_move_of_another_atom_A": 0.8, "counts_as_the_interface": true, "energy_eV": {"r2SCAN": 0.35}, "electron_barrier_shift_eV": {"r2SCAN": null}}, {"relaxed_in": "r2SCAN", "place": "the first atomic layer of Si", "sort": "in place of Si", "height_over_the_boundary_A": -0.8, "neighbours": "6 Si at 2.55 to 2.98 Å and 2 Ti at 3.09 to 3.16 Å", "replaces_atom": 110, "counts_as_the_interface": true, "energy_eV": {"r2SCAN": 0.0, "HSE06": 0.0}, "electron_barrier_shift_eV": {"r2SCAN": 0.06, "HSE06": 0.08}}, {"relaxed_in": "r2SCAN", "place": "the interior of C54-TiSi₂", "sort": "in place of Si", "height_over_the_boundary_A": 9.9, "neighbours": "5 Si at 2.69 to 2.86 Å and 5 Ti at 2.73 to 2.88 Å", "replaces_atom": 197, "counts_as_the_interface": false, "energy_eV": {"r2SCAN": 1.23}}, {"relaxed_in": "r2SCAN", "place": "the interior of C54-TiSi₂", "sort": "in place of Si", "height_over_the_boundary_A": 10.4, "neighbours": "5 Ti at 2.72 to 2.88 Å and 5 Si at 2.72 to 2.85 Å", "replaces_atom": 196, "counts_as_the_interface": false, "energy_eV": {"r2SCAN": 1.18, "HSE06": 1.19}}], "change_in_an_electrons_potential_energy": {"about": "In r²SCAN, with the dopant on that lowest site: the median over the other atoms in slices of 4 Å, against the deep atoms of Si.", "height_over_the_boundary_A": [-30, -27, -23, -18, -14, -10, -6, -2, 2, 6, 9, 14], "eV": [0.0, 0.0, 0.0, 0.0, 0.0, 0.0, 0.0, 0.07, -0.04, -0.05, -0.05, -0.06]}, "why_null": ["For a shift in sites: a site's form may exist only in a dense sheet, and no wider cell bore it out."], "structures": {"about": "Cartesian positions in Å, both relaxed in r²SCAN. The doped one has the lowest site at the interface, and began from PET-MAD's relaxed structure. Atoms count from 1.", "cell": [[-7.6993, 0.0, 0.0], [1.9248, -10.0016, 0.0], [0.0, 0.0, 59.6042]], "boundary_z": 38.16, "held_atoms": [1, 2, 8, 9, 15, 16, 22, 23, 29, 30, 36, 37, 43, 44, 45, 46, 47, 48, 181, 182, 183, 184, 185, 186, 205, 206, 207, 208, 209, 210], "clean": ["Si -0.005 -6.665 7.995", "Si -5.780 -5.554 8.754", "Si -5.777 -5.553 11.109", "Si -3.852 -4.442 11.896", "Si -3.850 -4.442 14.253", "Si -1.925 -3.331 15.039", "Si -1.923 -3.331 17.396", "Si -1.930 -3.331 7.995", "Si -0.005 -2.219 8.755", "Si -0.002 -2.219 11.110", "Si -5.777 -1.108 11.897", "Si -5.774 -1.108 14.254", "Si -1.925 -9.999 15.041", "Si -1.922 -9.998 17.399", "Si -3.855 -6.665 7.995", "Si -1.930 -5.553 8.755", "Si -1.927 -5.553 11.110", "Si -0.002 -4.443 11.897", "Si 0.000 -4.442 14.254", "Si -5.774 -3.331 15.040", "Si -5.772 -3.331 17.397", "Si -5.780 -3.331 7.995", "Si -3.855 -2.220 8.755", "Si -3.852 -2.219 11.110", "Si -1.927 -1.108 11.897", "Si -1.925 -1.108 14.254", "Si 1.925 -9.999 15.040", "Si 1.927 -9.998 17.398", "Si 1.920 -9.999 7.996", "Si -3.855 -8.887 8.755", "Si -3.852 -8.887 11.110", "Si -1.927 -7.776 11.897", "Si -1.925 -7.776 14.254", "Si 0.000 -6.665 15.041", "Si 0.003 -6.665 17.399", "Si -1.930 -9.999 7.996", "Si -0.005 -8.887 8.755", "Si -0.002 -8.887 11.110", "Si -5.777 -7.776 11.897", "Si -5.775 -7.776 14.254", "Si -3.849 -6.665 15.040", "Si -3.847 -6.664 17.398", "H -0.006 -6.665 6.500", "H -1.930 -3.330 6.500", "H -3.855 -6.665 6.500", "H -5.780 -3.330 6.500", "H 1.920 -9.999 6.501", "H -1.930 -9.998 6.501", "Si 0.002 -2.221 18.182", "Si 0.005 -2.221 20.539", "Si -5.770 -1.110 21.323", "Si -5.767 -1.110 23.679", "Si -1.918 -10.000 24.461", "Si -3.841 0.002 26.814", "Si 0.009 -8.898 27.601", "Si 0.013 -8.905 29.954", "Si -5.770 -7.782 30.723", "Si 0.003 -8.887 18.186", "Si 0.005 -8.887 20.544", "Si -5.769 -7.776 21.330", "Si -5.766 -7.776 23.689", "Si -3.843 -6.662 24.479", "Si -3.843 -6.660 26.840", "Si -1.912 -5.556 27.627", "Si -1.909 -5.555 29.989", "Si 0.002 -4.428 30.797", "Si -3.847 -2.221 18.183", "Si -3.844 -2.221 20.540", "Si -1.919 -1.110 21.326", "Si -1.917 -1.111 23.683", "Si 0.009 0.000 24.467", "Si -7.688 -0.001 26.822", "Si -3.839 -8.890 27.604", "Si -3.837 -8.890 29.958", "Si -1.905 -7.797 30.741", "Si -3.847 -8.887 18.184", "Si -3.845 -8.887 20.542", "Si -1.921 -7.775 21.329", "Si -1.920 -7.774 23.686", "Si 0.007 -6.666 24.473", "Si 0.008 -6.667 26.831", "Si -5.773 -5.549 27.622", "Si -5.778 -5.544 29.981", "Si -3.842 -4.434 30.739", "Si -5.771 -5.554 18.186", "Si -5.769 -5.553 20.544", "Si -3.844 -4.442 21.332", "Si -3.841 -4.440 23.691", "Si -1.914 -3.332 24.478", "Si -1.910 -3.331 26.839", "Si 0.013 -2.216 27.630", "Si 0.019 -2.213 29.995", "Si -5.746 -1.100 30.770", "Si -1.922 -5.553 18.185", "Si -1.920 -5.552 20.543", "Si 0.005 -4.442 21.329", "Si 0.008 -4.442 23.688", "Si -5.767 -3.329 24.475", "Si -5.765 -3.327 26.835", "Si -3.836 -2.214 27.612", "Si -3.829 -2.212 29.968", "Si -1.910 -1.112 30.788", "Si -5.774 -7.790 33.065", "Si -3.840 -6.678 33.782", "Si -3.822 -6.613 36.098", "Si -1.895 -5.645 37.032", "Si -0.009 -4.413 33.170", "Si -5.750 -3.319 33.932", "Si -5.720 -3.273 36.301", "Si -3.899 -2.225 37.466", "Si -1.898 -7.793 33.095", "Si 0.013 -6.664 33.854", "Si 0.045 -6.677 36.198", "Si -5.753 -5.545 36.970", "Si -3.858 -4.438 33.085", "Si -1.975 -3.354 33.979", "Si -1.959 -3.311 36.371", "Si 0.027 -2.187 37.013", "Si -5.744 -1.105 33.135", "Si -3.814 -0.003 33.952", "Si -3.743 -0.004 36.336", "Si 0.174 -8.879 37.071", "Si -1.901 -1.131 33.165", "Si -5.744 -9.991 33.901", "Si -5.620 -9.974 36.257", "Si -3.748 -8.755 37.034", "Ti -0.585 -0.309 39.518", "Ti -2.727 -4.400 39.128", "Si -2.671 -1.862 39.653", "Si -5.151 -3.692 39.618", "Si -0.505 -2.902 39.192", "Si -5.870 -1.144 39.292", "Ti -2.636 -8.344 41.699", "Ti -6.647 -2.582 41.297", "Si -4.844 -9.995 41.819", "Si -1.324 -1.669 41.788", "Si -4.409 -0.908 41.263", "Si -0.223 -9.242 41.332", "Ti 1.183 -6.410 44.045", "Ti -2.875 -0.623 43.548", "Si -1.046 -8.055 44.082", "Si -3.338 -9.756 44.017", "Si 1.277 -8.969 43.523", "Si -4.125 -7.315 43.566", "Ti 0.369 -5.284 39.558", "Ti -1.804 -9.588 38.938", "Si -1.866 -6.865 39.484", "Si -4.200 -8.688 39.406", "Si 0.282 -7.881 39.244", "Si -4.886 -6.035 39.141", "Ti -3.541 -3.333 41.757", "Ti -5.676 -7.571 41.178", "Si -5.774 -5.000 41.865", "Si -0.390 -6.683 41.729", "Si -3.433 -5.894 41.279", "Si -1.154 -4.240 41.383", "Ti 0.225 -1.395 44.049", "Ti -1.895 -5.629 43.549", "Si -2.006 -3.050 44.100", "Si -4.299 -4.763 44.017", "Si 0.313 -3.971 43.532", "Si -5.082 -2.299 43.587", "Ti -2.744 -4.474 46.310", "Ti -4.871 -8.693 45.804", "Si -4.969 -6.126 46.361", "Si 0.439 -7.808 46.278", "Si -2.665 -7.044 45.759", "Si -0.352 -5.357 45.844", "Ti -6.671 -2.546 48.572", "Ti -1.094 -6.762 48.063", "Si -1.200 -4.192 48.609", "Si -3.480 -5.863 48.547", "Si -6.568 -5.115 48.041", "Si -4.277 -3.416 48.095", "Ti -2.899 -0.589 50.856", "Ti -5.016 -4.821 50.359", "Si -5.063 -2.253 50.893", "Si 0.284 -3.974 50.809", "Si -2.791 -3.169 50.309", "Si -0.483 -1.494 50.405", "Ti -4.902 -8.685 53.062", "Ti -1.255 -2.908 52.556", "Si -1.350 -0.335 53.104", "Si -3.643 -2.025 53.033", "Si -6.732 -1.256 52.513", "Si -2.514 -9.568 52.584", "Ti -1.781 -9.472 46.307", "Ti -5.828 -3.692 45.814", "Si -5.926 -1.121 46.362", "Si -0.515 -2.813 46.288", "Si -3.613 -2.041 45.768", "Si -1.316 -0.356 45.839", "Ti -5.710 -7.545 48.574", "Ti -2.056 -1.761 48.064", "Si -0.240 -9.191 48.608", "Si -4.445 -0.860 48.547", "Si -7.531 -0.113 48.039", "Si -3.319 -8.417 48.092", "Ti -1.937 -5.592 50.855", "Ti -4.053 -9.821 50.362", "Si -4.098 -7.254 50.894", "Si 1.243 -8.979 50.807", "Si -1.828 -8.170 50.308", "Si 0.481 -6.492 50.409", "Ti -5.864 -3.684 53.062", "Ti -0.293 -7.909 52.556", "Si -0.388 -5.336 53.104", "Si -2.681 -7.026 53.033", "Si -5.769 -6.257 52.513", "Si -3.476 -4.567 52.584"], "doped": ["Si -0.005 -6.665 7.900", "Si -5.780 -5.554 8.660", "Si -5.784 -5.558 11.016", "Si -3.860 -4.447 11.803", "Si -3.863 -4.451 14.160", "Si -1.938 -3.341 14.947", "Si -1.942 -3.344 17.304", "Si -1.930 -3.331 7.901", "Si -0.005 -2.219 8.660", "Si -0.009 -2.224 11.016", "Si -5.784 -1.113 11.803", "Si -5.788 -1.117 14.161", "Si -1.938 -10.008 14.947", "Si -1.942 -10.012 17.305", "Si -3.855 -6.665 7.901", "Si -1.930 -5.553 8.660", "Si -1.934 -5.558 11.015", "Si -0.010 -4.447 11.803", "Si -0.013 -4.451 14.160", "Si -5.788 -3.341 14.947", "Si -5.791 -3.344 17.305", "Si -5.780 -3.331 7.900", "Si -3.855 -2.220 8.660", "Si -3.859 -2.224 11.016", "Si -1.935 -1.113 11.803", "Si -1.938 -1.117 14.160", "Si 1.911 -10.008 14.947", "Si 1.908 -10.012 17.306", "Si 1.920 -9.999 7.901", "Si -3.855 -8.887 8.661", "Si -3.859 -8.891 11.016", "Si -1.935 -7.781 11.804", "Si -1.938 -7.784 14.161", "Si -0.014 -6.674 14.949", "Si -0.017 -6.677 17.307", "Si -1.930 -9.999 7.901", "Si -0.005 -8.887 8.660", "Si -0.009 -8.891 11.016", "Si -5.784 -7.781 11.804", "Si -5.787 -7.784 14.161", "Si -3.863 -6.674 14.948", "Si -3.866 -6.677 17.307", "H -0.006 -6.665 6.405", "H -1.930 -3.330 6.406", "H -3.855 -6.665 6.406", "H -5.780 -3.330 6.405", "H 1.920 -9.999 6.406", "H -1.930 -9.998 6.406", "Si -0.018 -2.234 18.091", "Si -0.021 -2.238 20.449", "Si -5.796 -1.128 21.234", "Si -5.799 -1.132 23.591", "Si -1.950 -10.022 24.374", "Si -3.878 -0.024 26.729", "Si -0.029 -8.925 27.520", "Si -0.031 -8.936 29.876", "Si -5.812 -7.813 30.642", "Si -0.018 -8.901 18.092", "Si -0.021 -8.905 20.450", "Si -5.796 -7.795 21.237", "Si -5.799 -7.799 23.594", "Si -3.877 -6.687 24.382", "Si -3.883 -6.690 26.739", "Si -1.955 -5.584 27.521", "Si -1.961 -5.588 29.876", "Si -0.050 -4.472 30.675", "Si -3.867 -2.234 18.091", "Si -3.870 -2.238 20.449", "Si -1.946 -1.128 21.235", "Si -1.949 -1.132 23.593", "Si -0.024 -0.022 24.378", "Si -7.726 -0.027 26.735", "Si -3.878 -8.917 27.517", "Si -3.880 -8.920 29.873", "Si -1.950 -7.820 30.651", "Si -3.867 -8.901 18.092", "Si -3.870 -8.905 20.450", "Si -1.947 -7.794 21.236", "Si -1.950 -7.797 23.594", "Si -0.025 -6.690 24.383", "Si -0.029 -6.696 26.741", "Si -5.809 -5.578 27.528", "Si -5.818 -5.580 29.885", "Si -3.884 -4.467 30.648", "Si -5.792 -5.567 18.094", "Si -5.794 -5.570 20.453", "Si -3.870 -4.459 21.242", "Si -3.873 -4.461 23.602", "Si -1.947 -3.352 24.390", "Si -1.947 -3.354 26.751", "Si -0.026 -2.240 27.549", "Si -0.025 -2.241 29.917", "Si -5.787 -1.127 30.696", "Si -1.942 -5.567 18.094", "Si -1.945 -5.570 20.453", "Si -0.021 -4.460 21.241", "Si -0.023 -4.464 23.601", "Si -5.799 -3.351 24.390", "Si -5.802 -3.352 26.751", "Si -3.873 -2.239 27.531", "Si -3.871 -2.240 29.890", "Si -1.954 -1.143 30.721", "Si -5.820 -7.822 32.988", "Si -3.889 -6.709 33.716", "Si -3.894 -6.617 36.038", "Si -1.928 -5.742 36.990", "Si -0.075 -4.469 33.034", "Si -5.831 -3.373 33.784", "Si -5.912 -3.414 36.113", "In -3.996 -2.251 37.325", "Si -1.946 -7.817 33.005", "Si -0.033 -6.703 33.784", "Si 0.012 -6.750 36.140", "Si -5.833 -5.593 36.925", "Si -3.906 -4.477 32.995", "Si -2.014 -3.403 33.888", "Si -1.911 -3.468 36.266", "Si -0.031 -2.251 36.916", "Si -5.785 -1.130 33.066", "Si -3.855 -0.009 33.884", "Si -3.786 0.148 36.265", "Si 0.177 -8.908 37.055", "Si -1.948 -1.163 33.107", "Si -5.787 -10.021 33.832", "Si -5.654 -10.028 36.191", "Si -3.818 -8.742 36.984", "Ti -0.594 -0.282 39.528", "Ti -2.690 -4.408 39.109", "Si -2.640 -1.864 39.681", "Si -5.122 -3.669 39.627", "Si -0.459 -2.876 39.141", "Si -5.867 -1.101 39.345", "Ti -2.634 -8.336 41.681", "Ti -6.635 -2.578 41.297", "Si -4.835 -9.984 41.816", "Si -1.317 -1.657 41.786", "Si -4.384 -0.908 41.269", "Si -0.229 -9.227 41.326", "Ti 1.191 -6.406 44.038", "Ti -2.866 -0.620 43.553", "Si -1.040 -8.052 44.076", "Si -3.331 -9.754 44.014", "Si 1.284 -8.963 43.521", "Si -4.114 -7.314 43.560", "Ti 0.384 -5.261 39.557", "Ti -1.799 -9.554 38.949", "Si -1.857 -6.845 39.433", "Si -4.206 -8.652 39.368", "Si 0.285 -7.866 39.224", "Si -4.885 -6.009 39.107", "Ti -3.526 -3.336 41.767", "Ti -5.673 -7.563 41.162", "Si -5.758 -4.995 41.863", "Si -0.377 -6.671 41.726", "Si -3.422 -5.890 41.257", "Si -1.146 -4.228 41.367", "Ti 0.231 -1.388 44.044", "Ti -1.890 -5.625 43.540", "Si -1.996 -3.050 44.096", "Si -4.290 -4.759 44.016", "Si 0.321 -3.965 43.531", "Si -5.073 -2.292 43.584", "Ti -2.736 -4.473 46.310", "Ti -4.864 -8.689 45.799", "Si -4.963 -6.124 46.358", "Si 0.445 -7.808 46.274", "Si -2.659 -7.042 45.754", "Si -0.345 -5.356 45.839", "Ti -6.667 -2.544 48.571", "Ti -1.089 -6.762 48.059", "Si -1.196 -4.192 48.608", "Si -3.475 -5.861 48.546", "Si -6.563 -5.113 48.039", "Si -4.273 -3.415 48.093", "Ti -2.898 -0.588 50.855", "Ti -5.014 -4.822 50.358", "Si -5.062 -2.253 50.892", "Si 0.285 -3.975 50.809", "Si -2.788 -3.168 50.309", "Si -0.482 -1.494 50.403", "Ti -4.902 -8.685 53.062", "Ti -1.255 -2.908 52.556", "Si -1.350 -0.335 53.104", "Si -3.643 -2.025 53.033", "Si -6.732 -1.256 52.513", "Si -2.514 -9.568 52.584", "Ti -1.774 -9.469 46.303", "Ti -5.821 -3.690 45.812", "Si -5.921 -1.118 46.359", "Si -0.506 -2.811 46.289", "Si -3.604 -2.040 45.767", "Si -1.309 -0.355 45.836", "Ti -5.706 -7.544 48.573", "Ti -2.049 -1.760 48.061", "Si -0.235 -9.191 48.607", "Si -4.441 -0.859 48.545", "Si -7.525 -0.111 48.037", "Si -3.316 -8.416 48.088", "Ti -1.936 -5.592 50.855", "Ti -4.050 -9.821 50.362", "Si -4.097 -7.253 50.893", "Si 1.246 -8.977 50.807", "Si -1.825 -8.168 50.307", "Si 0.482 -6.492 50.407", "Ti -5.864 -3.684 53.062", "Ti -0.293 -7.909 52.556", "Si -0.388 -5.336 53.104", "Si -2.681 -7.026 53.033", "Si -5.769 -6.257 52.513", "Si -3.476 -4.567 52.584"]}, "notes_on_the_results": {"warnings": ["In r²SCAN a site about halfway to the interior of Si differs from the like site there by −0.12 eV, so that reference depends on its depth or its neighbours."]}, "run_times": ["r²SCAN relaxation in our DFT code, 27 runs (210 atoms): 226 to 572 s each on 16 vCPUs (AMD EPYC).", "search of the dopant's sites with the learned potential PET-MAD (210 atoms): 1,454 s on 16 vCPUs (AMD EPYC).", "r²SCAN single point in our DFT code, 25 runs (210 atoms): 135 to 676 s each on 16 vCPUs (AMD EPYC).", "HSE06 single point in our DFT code, 6 runs (210 atoms): 362 to 1,214 s each on 60 vCPUs (AMD EPYC, Intel Xeon).", "HSE06 single point in our DFT code, 6 runs (210 atoms): 208 to 310 s each on 32 vCPUs (AMD EPYC).", "r²SCAN relaxation in our DFT code, 4 runs (630 atoms): 1,037 to 1,731 s each on 60 vCPUs (AMD EPYC, Intel Xeon).", "r²SCAN single point in our DFT code, 4 runs (630 atoms): 330 to 896 s each on 60 vCPUs (AMD EPYC, Intel Xeon).", "r²SCAN band edges of a bulk crystal in our DFT code, 2 runs (2 atoms): 5 s each on 16 vCPUs (AMD EPYC).", "HSE06 band edges of a bulk crystal in our DFT code (2 atoms): 7 s on 16 vCPUs (AMD EPYC)."]}